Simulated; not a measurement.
{"formula": "Sr3Pt7Ag2", "space_group": "R-3m", "property": "relaxed structure and formation energy", "method": {"name": "r²SCAN", "program": "our DFT code", "known_error": "On alloys and other crystals with few anions or none in our tests, it missed measured formation enthalpies by 0.05 eV per atom and volumes by 1.5% on average. Its competing phases and elements may have used any of our builds. Put on one zero, their energies agreed within 0.13 meV per atom in nine of ten, but about one magnetic run in fifty ended in another state."}, "notes": ["A learned potential took the relaxation's first steps, and DFT finished it. No distortion of lower symmetry was looked for, except any that an order of spins or orbitals brings, so the crystal may be unstable against one.", "The values with spin–orbit coupling rest on a further run, with no atom moved. All the others leave it out. In our tests on six compounds, our DFT code and VASP differed by 0.01 eV per atom on average in the coupling's effect on the formation energy.", "The hull is built from a list of measured and predicted phases of these elements, in the same method. Most of those were relaxed by a learned potential and then loosely by DFT, which in a few left the potential's cell as it was.", "In our tests the cohesive energies of 22 transition metals missed by 0.4 eV per atom on average, and a compound carries its elements' errors in proportion.", "The states at the Fermi level are averaged over about 0.1 eV.", "A label such as Sr1 counts that element's sites, in the structure's order.", "The formation energy is relative to fcc Sr (ferromagnetic in r²SCAN, unlike the real metal; the moments lower that metal by about 8 meV per Sr atom), fcc Pt and fcc Ag.", "Our list of phases has no other structure of this formula, so none was compared."], "structure": {"cell": {"a": 5.51, "c": 27.013}, "sites": [["Sr", "3a", 0, 0, 0], ["Sr", "6c", 0, 0, 0.1408], ["Pt", "3b", 0, 0, 0.5], ["Pt", "18h", 0.1655, 0.8345, 0.2487], ["Ag", "6c", 0, 0, 0.3332]], "relaxed_in": "r²SCAN", "before_relaxation": {"source": "a calculated one from the Alexandria database", "space_group": "R-3m", "cell": {"a": 5.563, "c": 27.173}, "sites": [["Sr", "3a", 0, 0, 0], ["Sr", "6c", 0, 0, 0.1408], ["Pt", "3b", 0, 0, 0.5], ["Pt", "18h", 0.1652, 0.8348, 0.2484], ["Ag", "6c", 0, 0, 0.3333]]}}, "values": {"formation_energy_eV_per_atom": -0.722, "energy_above_hull_meV_per_atom": 13, "cohesive_energy_eV_per_atom": 4.96, "band_gap_eV": 0.0, "states_at_fermi_level_per_eV_per_atom": 0.5, "unenhanced_sommerfeld_coefficient_mJ_per_K2_per_mol_of_atoms": 1.18, "density_g_per_cm3": 12.93, "volume_Å3_per_atom": 19.73, "magnetic_order": "none", "formation_energy_with_spin_orbit_eV_per_atom": -0.692, "band_gap_with_spin_orbit_eV": 0.0, "states_at_fermi_level_with_spin_orbit_per_eV_per_atom": 0.52, "dimensions_of_bonding": 3, "is_polar": false, "nearest_neighbours_Å": {"Pt–Pt": 2.74, "Pt–Ag": 2.77, "Sr–Pt": 3.15, "Sr–Ag": 3.18}, "neighbours": {"Sr1": "6 Ag at 3.18 Å, 12 Pt at 3.58 Å and 2 Sr at 3.80 Å", "Sr2": "12 Pt (6 at 3.15, 3 at 3.26 and 3 at 3.32 Å) and 4 Sr (3 at 3.47 and 1 at 3.80 Å)", "Pt1": "6 Pt at 2.74 Å and 6 Sr at 3.26 Å [icosahedron]", "Pt2": "5 Pt (3 at 2.74 and 2 at 2.78 Å), 2 Ag at 2.77 and 2.79 Å and 5 Sr (2 at 3.15, 1 at 3.32 and 2 at 3.58 Å) [icosahedron]", "Ag": "6 Pt (3 at 2.77 and 3 at 2.79 Å), 3 Sr at 3.18 Å and 3 Ag at 3.18 Å"}, "lowest_mixture_of_other_formulas": [{"formula": "Sr3Pt8Ag", "space_group": "R3m", "share_of_atoms": 0.5, "formation_energy_eV_per_atom": -0.76, "structure_is_from": "Alexandria"}, {"formula": "SrPt2", "space_group": "Fd-3m", "share_of_atoms": 0.375, "formation_energy_eV_per_atom": -0.946, "structure_is_from": "the Materials Project"}, {"formula": "Ag", "share_of_atoms": 0.125}], "energy_above_that_mixture_meV_per_atom": 13}, "notes_on_the_results": {"notes": ["The relaxed crystal is itself among the listed phases, one from Alexandria.", "No lower state came from starting with parallel spins."]}, "run_times": {"relaxation_and_ground_state": ["The learned potential PET-MAD, first guess at the structure, which DFT may not use (12 atoms): 15 s on 4 vCPUs (AMD EPYC).", "Our DFT code, r²SCAN single point, 5 runs (12 atoms): from 11 s (49 k-points, spin-polarised) to 23 s (392 k-points) on 4 vCPUs (AMD EPYC), summing to 85 s.", "Our DFT code, r²SCAN relaxation (12 atoms, 196 k-points, 4 steps): 7 s on 16 vCPUs (AMD EPYC).", "Our DFT code, r²SCAN single point with band energies (12 atoms, 196 k-points, bands at 98 k-points): 13 s on 16 vCPUs (AMD EPYC).", "Our DFT code, r²SCAN single point with density of states (12 atoms, 108 k-points, 864-point k-mesh for the density of states): 7 s on 16 vCPUs (AMD EPYC).", "Our DFT code, r²SCAN+SOC single point with density of states (12 atoms, 108 k-points, 864-point k-mesh for the density of states): 36 s on 16 vCPUs (AMD EPYC).", "Together these used 23 vCPU-minutes."]}}